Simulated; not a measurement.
{"material": "amorphous La₅₉Hf₄₁ oxynitride with 28% N", "nominal_atomic_percent": {"Hf": 16.43, "La": 23.64, "N": 16.78, "O": 43.15}, "how_its_cells_were_made": "The learned potential PET-MAD-S 1.6 cooled 6 melts of about 100 atoms (starting temperature 4400 to 4500 K) at 97 to 99 K/ps, with its pressure corrected to DFT's, to 45% of their starting temperature, and then to 300 K in a few ps. VASP, in r²SCAN+rVV10 without spin, then relaxed each glass's atoms and volume at 0 K. Springs kept the hot anions from pairing. So fast a quench leaves more disorder than a real glass has, and the composition may really crystallise or unmix.", "cell": "Number 6 of 6. One cell's values scatter about the glass's.", "atoms_in_the_cell": {"Hf": 17, "La": 23, "N": 17, "O": 43}, "structure": {"method": "A learned potential's quench, last relaxed in r²SCAN+rVV10 by our DFT code.", "cubic_cell_side_angstrom": 11.631, "positions_angstrom": {"Hf": [[9.65, 8.14, 6.42], [7.91, 7.34, 1.44], [4.3, 1.61, 8.29], [0.77, 3.65, 3.18], [5.11, 10.49, 9.71], [9.88, 6.38, 3.75], [7.6, 11.04, 0.04], [8.48, 4.84, 7.66], [2.48, 10.72, 8.4], [2.35, 4.79, 9.64], [6.83, 0.97, 3.43], [0.19, 0.09, 10.77], [11.45, 5.92, 7.46], [7.75, 1.61, 9.19], [10.69, 3.42, 9.64], [10.29, 9.34, 0.55], [0.91, 8.67, 6.07]], "La": [[6.51, 4.1, 2.23], [8.89, 9.85, 3.56], [0.45, 11.47, 4.17], [1.47, 8.59, 2.14], [3.78, 9.91, 5.38], [1.17, 2.6, 7.08], [3.25, 5.41, 1.37], [11.14, 5.72, 0.55], [3.11, 1.99, 0.21], [2.48, 5.94, 5.14], [4.93, 10.35, 2.22], [3.64, 1.71, 3.97], [9.78, 1.68, 1.3], [5.73, 3.8, 6.25], [10.57, 11.22, 7.57], [7.0, 10.75, 6.74], [5.12, 7.83, 11.48], [4.67, 7.28, 7.86], [5.86, 4.45, 10.19], [8.36, 7.98, 9.53], [9.38, 2.42, 5.17], [6.37, 6.95, 4.52], [1.17, 8.14, 10.07]], "N": [[10.81, 9.71, 5.51], [8.25, 9.03, 0.21], [9.92, 11.27, 11.32], [3.83, 6.09, 10.06], [11.6, 1.68, 9.26], [6.94, 6.2, 0.08], [7.99, 4.25, 5.82], [8.75, 9.47, 7.68], [10.08, 7.57, 2.07], [9.48, 6.55, 7.86], [8.59, 7.77, 4.78], [1.77, 10.62, 6.47], [7.56, 11.33, 2.03], [5.54, 10.37, 11.63], [11.35, 6.66, 5.52], [6.09, 2.47, 8.46], [3.42, 0.39, 9.75]], "O": [[6.9, 11.35, 9.36], [1.94, 4.11, 11.47], [0.68, 10.45, 9.18], [2.78, 7.84, 6.69], [2.73, 11.13, 3.45], [3.43, 3.18, 9.27], [4.61, 11.17, 7.55], [1.43, 6.94, 0.44], [7.84, 1.5, 11.22], [3.57, 2.15, 6.52], [1.99, 8.4, 4.35], [0.25, 7.93, 7.88], [2.48, 3.0, 2.36], [8.01, 5.84, 2.93], [6.66, 5.55, 8.21], [4.86, 3.76, 0.53], [8.66, 3.5, 9.28], [3.66, 8.37, 1.58], [4.96, 1.13, 2.17], [1.5, 3.58, 4.97], [6.55, 8.33, 2.53], [8.21, 0.28, 4.81], [10.56, 7.8, 10.81], [11.21, 1.97, 3.29], [4.67, 5.79, 5.98], [10.62, 3.98, 7.48], [8.67, 1.0, 7.51], [5.76, 2.67, 4.22], [3.37, 9.19, 9.29], [5.53, 11.37, 4.53], [1.76, 5.01, 7.55], [11.32, 1.23, 5.98], [10.37, 3.53, 11.6], [8.2, 2.44, 2.94], [5.99, 8.64, 9.35], [5.7, 8.69, 6.06], [1.56, 5.59, 2.94], [0.94, 1.14, 0.57], [0.19, 5.21, 9.67], [4.91, 5.48, 3.1], [0.69, 9.77, 0.09], [10.84, 10.33, 2.42], [10.65, 4.7, 2.86]]}}, "density": {"method": "The volume that VASP's r²SCAN+rVV10 gave after the learned potential's quench.", "known_error": "It was 4% from the measured density (root mean square) in 45 oxide glasses and dense films.", "g_per_cm3": 7.55}, "thermal_conductivity": {"method": "Calculated by the harmonic theory of Allen and Feldman, in r²SCAN+rVV10 without spin, by our plane-wave PAW DFT code. That relaxed the cell's atoms again at its volume, to 0.003 eV/Å, and found its force constants by perturbation theory, at 500 eV and Γ. They were interpolated to 4×4×4 wavevectors, with the long-ranged forces of the Born charges. A mode's diffusivity sums its couplings to the others by the heat flux, and we gave that sum's delta function a Gaussian's standard deviation of 0.88 meV, which is four spacings of the lower half of the modes. The modes have Bose–Einstein statistics, and the structure is frozen at every temperature. Anharmonicity, the long free paths of sound waves, any electrons' heat and a film's interfaces are left out.", "known_error": "It usually reads low, and it failed its check on films. For about 55 bulk oxide glasses at room temperature, it gave a median 0.8 of the measured value, and 0.65 to 1.1 for eight in ten. About a quarter of those were measured as diffusivities, which we multiplied by our own heat capacities. For 19 oxide and nitride films the median was 0.8 too, but that range was 0.5 to 1.6, and it predicted the changes between one laboratory's films no better than assuming none. In–Zn and In–Ga–Zn oxides read 0.45 to 0.75, and no oxide of Hf or Zr could be checked. Other temperatures are nearly unchecked, and the cold values can be much lower still, as Si₃N₄'s was at 100 K.", "at_300_k_w_per_m_k": 0.744, "along_x_y_and_z_at_300_k_w_per_m_k": [0.764, 0.719, 0.749], "by_temperature_w_per_m_k": {"100 K": 0.423, "150 K": 0.553, "200 K": 0.642, "250 K": 0.703, "300 K": 0.744, "400 K": 0.793, "500 K": 0.819, "600 K": 0.835}}, "dielectric_response": {"method": "Perturbation theory in r²SCAN+rVV10 by our DFT code, on a shifted 2×2×2 mesh, with the ions' part from the harmonic modes at Γ. One soft mode can dominate that part in a cell.", "known_error": "These weren't themselves checked against measurements. In 356 oxide cells both constants were a median 2% above those of a method in VASP, whose static constant erred by about 25% against measured oxides. That one was 1.6 to 1.8 times too high for five of nine films with much La or Zr, and only 0.4 to 0.6 of the four highest measured constants, those of Nb₂O₅, SrTa₂O₆, LaLuO₃ and a bismuth borate.", "electronic_dielectric_constant": 5.07, "static_dielectric_constant": 24.4, "mean_born_charges_e": {"Hf": 4.33, "La": 4.16, "N": -3.21, "O": -2.67}}, "run_times": ["r²SCAN+rVV10 relaxation, perturbation theory with a field and Allen–Feldman sums in our DFT code (100 atoms): 946 s on 16 vCPUs (AMD EPYC)."]}